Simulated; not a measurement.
{"formula": "Ac4O4Se3", "space_group": "Amm2", "property": "refractive index and optical absorption", "method": {"name": "r²SCAN by independent particles, moved to HSE06's gap, without excitons, local fields, phonons or spin–orbit coupling", "program": "dft", "known_error": "In our tests on 54 crystals with direct gaps over 1.2 eV, it missed the refractive index measured below the gap by 3% on average, while Abbe numbers were about a quarter too high, and absorption near the edge was often only half the measured."}, "notes": ["Local fields, which are strong in a molecule or a molecular ion, would lower the index most along its bonds, and can halve the birefringence.", "The onsets share the error of HSE06's gap. In our tests on 150 semiconductors to which it gave 1 to 4 eV, HSE06 missed the measured gap by 0.3 eV on average, and was up to about 1 eV too narrow in ionic ones.", "Coordinates of k are in the reciprocal axes of the conventional cell.", "The remaining notes are on the crystal's structure and ground state.", "The gap in r²SCAN is typically 20 to 30% too narrow, by our tests."], "structure": {"cell": {"a": 8.783, "b": 4.253, "c": 13.781}, "sites": [["Ac", "2a", 0, 0, 0], ["Ac", "2b", 0.5, 0, 0.0173], ["Ac", "4c", 0.2367, 0, 0.6874], ["O", "2a", 0, 0, 0.5881], ["O", "2b", 0.5, 0, 0.6147], ["O", "4c", 0.2435, 0, 0.0911], ["Se", "2a", 0, 0, 0.312], ["Se", "4c", 0.3576, 0, 0.3576]], "relaxed_in": "r²SCAN", "starting_structure": "a guess, made by putting other elements into another crystal's structure, and relaxing or resizing it with learned potentials"}, "values": {"refractive_index_at_long_wavelengths": 2.49, "electronic_permittivity": 6.19, "refractive_index_at_589_nm": 3.0, "refractive_index_at_589_nm_by_polarisation": {"along a": 4.11, "along b": 2.28, "along c": 2.23}, "birefringence_at_long_wavelengths": 0.845, "birefringence_at_589_nm": 1.876, "abbe_number": null, "onset_of_direct_absorption_at_1_per_μm_eV": 2.33, "onset_above_band_gap_eV": 0.04, "onset_of_direct_absorption_at_10_per_μm_eV": 2.41, "direct_absorption_at_589_nm_per_μm": 0, "efficiency_of_an_ideal_solar_cell_0.5_μm_thick_by_direct_absorption_percent": 15.5}, "ground_state": {"method": "r²SCAN", "program": "dft", "energy_above_hull_meV_per_atom": 0, "magnetic_order": "none"}, "notes_on_the_results": {"notes": ["Every transition is moved up by 0.43 eV, which makes the least direct gap 2.33 eV, as in HSE06. The band gap in HSE06 is 2.29 eV, and without phonons nothing is absorbed between the two.", "The transition across r²SCAN's least direct gap, at the zone-boundary point k = (0.5, 0, 0), is allowed: its Kane energy 2|p|²/m is 6.40 eV, as a mean over polarisations (19 along a, 0.00 along b and 0.00 along c).", "Some polarisation reaches 1 per μm at 2.33 eV, and at 3.49 eV all of them do, a spread of 1.16 eV. By axis, it is first reached at 2.33 eV along a, 3.49 eV along b and 3.29 eV along c.", "Up to 9 eV, the mean ε₂, smoothed by 0.1 eV, has peaks of 12 at 2.6 eV and 7.3 at 7.3 eV.", "The mean index rises by 1.1991 from 656 to 486 nm, for an Abbe number of 1.7, which doesn't count, since the crystal absorbs at or near those wavelengths.", "Sunlight (AM1.5G) offers 9.1 mA/cm² above the band gap of 2.29 eV, of which a film 500 nm thick on a mirror, with no reflection at its front, absorbs 8.5. With only the radiative loss of a perfect absorber with that gap, a film's efficiency would be 15.5%."]}, "run_times": {"this_property": ["HSE06 single point with band energies (11 atoms, 48 k-points, bands at 3 k-points): 36 s on 32 vCPUs (Intel Xeon).", "r²SCAN single point with independent-particle optics, 2 runs (11 atoms, 80 k-points): 66 s (1 k-point for the optics, 68 empty bands) and 42 min (96 empty bands, k·p interpolation between the k-points) on 4 vCPUs (Intel Xeon).", "Together these used 3.2 vCPU-hours."]}}